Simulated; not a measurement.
{"formula": "HfMnRhPt", "space_group": "I-4m2", "property": "orbital make-up of the electronic states", "method": {"name": "r²SCAN, with Löwdin's projections of the states", "program": "our DFT code", "known_error": "In our tests on 61 crystals, our DFT code and VASP agreed within 0.05 eV on a centre and 1 point on a share nine times in ten, but another choice of orbitals often changes a share by 10 to 60% of itself, and typically moves a centre by 0.1 eV, or by 0.3 for an early metal's d and 0.7 for a metal's p."}, "notes": ["Our DFT code projects the states on free atoms' orbitals, made orthogonal by Löwdin's method, and our own script averages over energy, so counts and shares are approximate.", "A shell's centre is the mean energy of the middle 80% of its filled states, over all its element's atoms, and its marks are the means around their 10% and 90% points. Its count includes its share of the bonds, so a formally empty shell has one too.", "Energies are from the Fermi level, and states are counted down to −12 eV, or −17 for Hf 5d. A shell may have gaps between its marks, so its centre is a mean and needn't be a level. Weight in a distant band can pull a mark far out, and the centre too.", "Densities of states are of both spins, and are converged to about 5%, except beside narrow peaks and in dips. Those at the Fermi level are averaged over about 0.1 eV, so beside a steep edge they take in its tail.", "The rest of the states lies in shells that aren't named, such as most elements' outer s, or in no orbital, as between the atoms. Most metals' empty p shells aren't projected on, so their neighbours' counts and shares take in part of that weight.", "These states are calculated without spin–orbit coupling, which would split Hf 5d and Pt 5d.", "The remaining notes are on the crystal's structure and ground state.", "r²SCAN can give a metal moments that are too large, or that the real one lacks, and can choose the wrong order."], "structure": {"cell": {"a": 4.633, "c": 6.03}, "sites": [["Hf", "2a", 0, 0, 0], ["Mn", "2b", 0, 0, 0.5], ["Rh", "2c", 0, 0.5, 0.25], ["Pt", "2d", 0, 0.5, 0.75]], "relaxed_in": "r²SCAN", "starting_structure": "a calculated one from the Alexandria database"}, "values": {"filled_shells": {"Hf 5d": {"electrons_per_atom": 3.0, "centre_eV": -3.53, "lower_mark_eV": -5.8, "upper_mark_eV": -0.8}, "Mn 3d": {"electrons_per_atom": 5.4, "centre_eV": -3.48, "lower_mark_eV": -5.2, "upper_mark_eV": -1.8}, "Rh 4d": {"electrons_per_atom": 8.4, "centre_eV": -2.89, "lower_mark_eV": -5.0, "upper_mark_eV": -1.4}, "Pt 5d": {"electrons_per_atom": 8.9, "centre_eV": -4.29, "lower_mark_eV": -5.5, "upper_mark_eV": -2.2}}, "states_at_the_fermi_level_per_eV_per_atom": 0.44, "mean_states_per_eV_per_atom_in_ranges_from_the_fermi_level": {"−1.5 to 0 eV": 0.45, "−0.3 to 0 eV": 0.44, "0 to 0.3 eV": 0.5, "0 to 1.5 eV": 0.79}, "shares_at_the_fermi_level_percent": {"Hf 5d": 30, "Rh 4d": 21, "Pt 5d": 12, "Mn 3d": 11, "the rest": 26}, "states_at_the_fermi_level_per_eV_per_atom_of_its_element": {"Hf 5d": 0.52, "Mn 3d": 0.2, "Rh 4d": 0.37, "Pt 5d": 0.21}}, "ground_state": {"method": "r²SCAN", "program": "our DFT code", "energy_above_hull_meV_per_atom": 52, "magnetic_order": "ferromagnetic"}, "notes_on_the_results": {"notes": ["Within 1.5 eV of the Fermi level the density of states, per eV and atom and averaged over about 0.1 eV, is highest (1.07) at +1.40 eV. Within 1.5 eV of the Fermi level it is lowest (0.22) at −0.80 eV.", "The remaining notes are on the crystal's structure and ground state.", "The crystal's relaxation began in space group F-43m with 4 atoms in the primitive cell, and didn't keep that symmetry."]}, "run_times": {"this_property": ["Our DFT code, r²SCAN single point with density of states (8 atoms, 384 k-points, 2,156-point k-mesh for the density of states, spin-polarised): 54 s on 16 vCPUs (AMD EPYC)."]}}